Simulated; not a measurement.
{"formula": "Zn3(BO3)(PO4)", "space_group": "Cm", "property": "relaxed structure and formation energy", "method": {"name": "r²SCAN", "program": "dft", "known_error": "On oxides and halides in our tests, it missed measured formation enthalpies by 0.07 eV per atom and volumes by 1% on average. Its competing phases and elements may have used one too. Put on one zero, their energies agreed within 0.13 meV per atom in nine of ten, but about one magnetic run in fifty ended in another state."}, "notes": ["A learned potential took the relaxation's first steps, and DFT finished it. No distortion of lower symmetry was looked for, except any that an order of spins or orbitals brings, so the crystal may be unstable against one.", "The hull is built from a list of measured and predicted phases of these elements, in the same method. Most of those were relaxed by a learned potential and then loosely by DFT, which in a few left the potential's cell as it was.", "A label such as Zn1 counts that element's sites, in the structure's order.", "The gap in r²SCAN is typically 20 to 30% too narrow, by our tests."], "values": {"formation_energy_eV_per_atom": -2.115, "energy_above_hull_meV_per_atom": 5, "cohesive_energy_eV_per_atom": 4.94, "band_gap_eV": 3.95, "gap_is_direct": false, "least_direct_gap_eV": 4.07, "density_g_per_cm3": 4.42, "volume_Å3_per_atom": 10.95, "magnetic_order": "none", "dimensions_of_bonding": 3, "is_polar": true, "nearest_neighbours_Å": {"B–O": 1.38, "P–O": 1.53, "Zn–O": 1.98}, "neighbours": {"Zn1 and Zn3": "5 O at 1.98 to 2.13 Å", "Zn2": "6 O (4 at 1.99 to 2.02 and 2 at 2.45 to 2.50 Å)", "B": "3 O (2 at 1.38 and 1 at 1.39 Å)", "P1 and P2": "4 O at 1.53 to 1.55 Å", "O1, O2, O3, O4, O5 and O7": "1 P at 1.53 to 1.55 Å and 2 Zn at 1.99 to 2.13 Å", "O6": "1 B at 1.38 Å and 2 Zn at 1.98 and 2.00 Å", "O8 and O9": "1 B at 1.38 to 1.39 Å and 3 Zn (2 at 1.98 to 2.02 and 1 at 2.45 to 2.50 Å)"}, "shortest_distances_of_other_pairs_Å": {"Zn–Zn": 2.78}, "lowest_mixture_of_other_formulas": [{"formula": "Zn3(PO4)2", "space_group": "C2/c", "share_of_atoms": 0.542, "formation_energy_eV_per_atom": -2.133, "structure_is_from": "the Materials Project"}, {"formula": "Zn4B6O13", "space_group": "I-43m", "share_of_atoms": 0.319, "formation_energy_eV_per_atom": -2.308, "structure_is_from": "the Materials Project"}, {"formula": "ZnO", "space_group": "P6_3mc", "share_of_atoms": 0.139, "formation_energy_eV_per_atom": -1.636, "structure_is_from": "the Materials Project"}], "energy_above_that_mixture_meV_per_atom": 5}, "measured": ["Measured at an unlisted temperature: a = 9.725 Å, b = 12.720 Å, c = 4.874 Å and β = 119.80° (Zeitschrift für Naturforschung B 52, 102, 1997; COD 7209474). The relaxed volume is 0.5% larger. In the measured cell, the relaxed fractional coordinates put every atom within 0.05 Å of its measured place.", "Measured: density 4.442 g/cm³ (monoclinic, calculated from X-ray cell).", "Measured: volume 10.90 Å³/atom (diffraction)."], "structure": {"cell": {"a": 9.727, "b": 12.738, "c": 4.891, "beta": 119.86}, "sites": [["Zn", "4b", 0, 0.1089, 0], ["Zn", "4b", 0.02, 0.363, 0.9976], ["Zn", "4b", 0.1911, 0.2493, 0.6926], ["B", "4b", 0.3603, 0.287, 0.3623], ["P", "2a", 0.1953, 0, 0.6937], ["P", "2a", 0.6498, 0, 0.6013], ["O", "2a", 0.0482, 0, 0.3604], ["O", "2a", 0.1471, 0, 0.95], ["O", "2a", 0.5678, 0, 0.2373], ["O", "2a", 0.8303, 0, 0.7387], ["O", "4b", 0.0996, 0.4003, 0.7034], ["O", "4b", 0.2087, 0.2825, 0.3156], ["O", "4b", 0.2918, 0.1005, 0.7286], ["O", "4b", 0.3864, 0.2798, 0.1091], ["O", "4b", 0.4886, 0.294, 0.6638]], "relaxed_in": "r²SCAN", "before_relaxation": {"source": "a measured one from the Crystallography Open Database", "space_group": "Cm", "cell": {"a": 9.725, "b": 12.72, "c": 4.874, "beta": 119.8}, "sites": [["Zn", "4b", 0, 0.1095, 0], ["Zn", "4b", 0.0186, 0.3639, 0.9928], ["Zn", "4b", 0.1892, 0.2489, 0.6904], ["B", "4b", 0.3571, 0.2857, 0.3579], ["P", "2a", 0.1934, 0, 0.6906], ["P", "2a", 0.65, 0, 0.5987], ["O", "2a", 0.0484, 0, 0.3593], ["O", "2a", 0.1454, 0, 0.9475], ["O", "2a", 0.5689, 0, 0.2358], ["O", "2a", 0.8297, 0, 0.7389], ["O", "4b", 0.0977, 0.4008, 0.6994], ["O", "4b", 0.207, 0.2794, 0.3109], ["O", "4b", 0.2911, 0.0998, 0.7293], ["O", "4b", 0.3856, 0.2787, 0.107], ["O", "4b", 0.485, 0.2916, 0.6619]]}}, "notes_on_the_results": {"notes": ["Through its 5 O, Zn1 shares a face with 1 Zn, an edge with 1 Zn, and corners with 2 Zn (Zn–O–Zn 103 to 118°), 2 B and 3 P. Through its 6 O, Zn2 shares edges with 3 Zn, and corners with 2 Zn (Zn–O–Zn 111 to 119°), 3 B and 3 P. Through its 5 O, Zn3 shares edges with 2 Zn, and corners with 3 Zn (Zn–O–Zn 103 to 118°), 3 B and 2 P. Through its 3 O, B shares corners with 8 Zn. Through its 4 O, each P shares corners with 8 Zn.", "The formation energy is relative to hcp Zn, α-rhombohedral B, black P (measured enthalpies usually start from red P or else from white P, which lies higher) and O₂ molecules.", "Another structure of this formula, a measured one (COD 2228901) in space group P-6, lies 1 meV per atom below the crystal, which counts as a tie, and its volume is about 2% larger.", "The relaxed crystal is itself among the listed phases, one from the Materials Project, and the Materials Project or the COD lists a sample in its space group.", "No moments survive from a start with parallel spins.", "The band gap is indirect, from a point near k = (0.32, 0, 0.24) to Γ. The least direct gap lies at Γ. Here k is in the reciprocal axes of the conventional cell."]}, "run_times": {"relaxation_and_ground_state": ["The learned potential PET-MAD, first guess at the structure, which DFT may not use (24 atoms): 13 s on 4 vCPUs (AMD EPYC).", "r²SCAN single point, 2 runs (24 atoms): 12 s (45 k-points, spin-polarised) and 18 s (168 k-points) on 16 vCPUs (AMD EPYC).", "r²SCAN relaxation (24 atoms, 45 k-points, 5 steps): 11 s on 16 vCPUs (AMD EPYC).", "r²SCAN single point with band energies (24 atoms, 45 k-points, bands at 106 k-points): 21 s on 16 vCPUs (AMD EPYC).", "r²SCAN single point with band energies (24 atoms, 45 k-points, bands at 15 k-points): 25 s on 4 vCPUs (AMD EPYC).", "Together these used 19 vCPU-minutes."]}}